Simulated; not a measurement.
{"formula": "LiTl2VCl6", "space_group": "C2/m", "property": "magnetic ordering temperature, exchange couplings and magnons", "method": {"name": "r²SCAN+U+rVV10 (U = 1 eV on V) fit to collinear orders' energies, with a classical Monte Carlo", "program": "Our DFT code and UppASD 6.0.2", "known_error": "On oxides and fluorides with a U it was mostly too low, and came within a quarter of the measured ordering temperature for 7 of 9 in our first test but only 1 of 11 in a second, where it gave 0.1 to 2 times the measured one, and it was far too high for a ferromagnetic iodide."}, "notes": ["These values belong to the calculated collinear order, which may well not be the real one, and another order would have others.", "The couplings are from the energies of collinear orders, with the relaxed crystal held. 15 runs were made, in cells of up to 40 atoms. The k-meshes have 12 to 24 points.", "The model leaves out anisotropy, which can hold a collinear order against a small gain.", "The Curie–Weiss temperature is much rougher than an ordering temperature, and can have the wrong sign where couplings compete.", "A coupling's neighbours are the number of such pairs that an atom of its first site has, on average.", "With the same couplings, quantum spins S would have mean-field and Curie–Weiss temperatures (S + 1)/S times as large as these classical ones.", "With a U the couplings and magnons may still be too strong. Classical spins order too low, which can hide that in the temperature.", "The values leave out spin–orbit coupling.", "The remaining notes are on the crystal's structure and ground state.", "In our tests on five chlorides and bromides, the gap in r²SCAN with a U was up to 1.5 eV too narrow.", "r²SCAN+U+rVV10 can choose the wrong magnetic order, or give one to a crystal that really has none.", "With a U, an order of the d orbitals can distort a crystal far more than it really does."], "caution": "Some of these results are doubtful; see the notes after them.", "structure": {"cell": {"a": 11.866, "b": 6.82, "c": 5.924, "beta": 90.27}, "sites": [["Li", "2a", 0, 0, 0], ["Tl", "4i", 0.3318, 0, 0.7224], ["V", "2c", 0, 0, 0.5], ["Cl", "4i", 0.1633, 0, 0.2639], ["Cl", "8j", 0.0811, 0.2452, 0.7354]], "relaxed_in": "r²SCAN+U+rVV10 (U = 1 eV on V)", "starting_structure": "a calculated one, made by putting other elements into a structure from the Materials Project or the Crystallography Open Database and relaxing it with the learned potential PET-OMat"}, "values": {"neel_temperature_K": null, "mean_field_temperature_K": null, "curie_weiss_temperature_K": -8.1, "model_keeps_the_order": false, "magnon_bandwidth_meV": null, "mean_spins_with_what_they_induce_μB": {"V": 2.0}, "chief_couplings": [{"pair": "V–V", "distance_Å": 5.92, "neighbours": 2, "spins": "opposed", "J_meV": -0.55}, {"pair": "V–V", "distance_Å": 6.82, "neighbours": 2, "spins": "parallel", "J_meV": -0.11}, {"pair": "V–V", "distance_Å": 6.84, "neighbours": 4, "spins": "opposed", "J_meV": -0.21}, {"pair": "V–V", "distance_Å": 9.03, "neighbours": 8, "spins": "half opposed", "J_meV": 0.01}, {"pair": "V–V", "distance_Å": 9.07, "neighbours": 4, "spins": "parallel", "J_meV": 0.0}]}, "ground_state": {"method": "r²SCAN+U+rVV10", "program": "our DFT code", "energy_above_hull_meV_per_atom": 0, "magnetic_order": "antiferromagnetic"}, "repeats": [{"of": "a fit to the energies of spin orders", "report": ["Where the record gives no value, any figure that this repeat has for it isn't a value either.", "Exchange couplings from the energies of collinear orders, by VASP with r²SCAN+U+rVV10, with the relaxed crystal held. 15 runs were made, in cells of up to 40 atoms. The k-meshes have 8 to 16 points.", "They are fitted to E = −Σ J e·e over pairs of unit vectors, so a positive J favours parallel spins. There are 6 couplings, out to 9.1 Å, which take in those of longer bonds. Of those, 2 are too small to tell from none, and taken as none. The fit misses the energies by 0.02 meV per spin, over a range of 1.9. The spins are V 2.0 μB, by the orders' net moments.", "The chief couplings in meV, each with the first atom's number of such neighbours and how their spins lie: V–V −0.55 (2 at 5.92 Å, opposed), −0.11 (2 at 6.82 Å, parallel), −0.21 (4 at 6.84 Å, opposed), +0.01 (4 at 9.03 Å, opposed).", "All of one atom's couplings add up to: V +1.69 meV. In such a sum each counts as positive where it favours this order. In the model, parallel spins lie 1.9 meV per spin above this order, with the structure held. A ground state's lead needn't agree, since there parallel spins relax a structure of their own.", "Cooled in UppASD, the model ends in a spiral or canted state, 0.01 meV per spin below this order. That gain is 1.1% of the cooled state's energy. In that state the V–V pairs at 6.82 Å that are parallel in this order have a mean cosine of +0.17, and the V–V pairs at 6.84 Å that are opposed in this order have a mean cosine of −0.77. The gain is under twice what the fit misses its own energies by, so it doesn't show which state is really lower.", "In a classical Monte Carlo (UppASD) the cooled state orders at 3.6 K, against 6.5 K in mean field. Since that state isn't the ground state's order, neither figure counts as a value. The Curie–Weiss temperature is −8.3 K for these classical spins, and would be (S + 1)/S times that for quantum spins S with the same magnons."], "run_times": {"this_calculation": ["UppASD, classical Heisenberg Monte Carlo temperature scan with the model's ground state and spin waves (2 spins and 12 couplings per cell, supercells of some thousands of spins): 18 s on 16 vCPUs (Intel Xeon)."]}}], "notes_on_the_results": {"notes": ["They are fitted to E = −Σ J e·e over pairs of unit vectors, so a positive J favours parallel spins. There are 6 couplings, out to 9.1 Å, which take in those of longer bonds. The fit misses the energies by 0.00 meV per spin, where those energies span 1.9 meV per spin.", "All of one atom's couplings add up to: V +1.69 meV. In such a sum each counts as positive where it favours this order. In the model, parallel spins lie 1.9 meV per spin above this order, with the structure held.", "Cooled in UppASD, the model ends in a spiral or canted state, 0.01 meV per spin below this order. That gain is 1.0% of the cooled state's energy. In that state the V–V pairs at 6.82 Å that are parallel in this order have a mean cosine of +0.17, and the V–V pairs at 6.84 Å that are opposed in this order have a mean cosine of −0.77.", "In a classical Monte Carlo (UppASD) the cooled state orders at 3.6 K, against 6.5 K in mean field. Since that state isn't the collinear order that was calculated, neither of its temperatures is given as a value.", "The remaining notes are on the crystal's structure and ground state.", "The crystal's structure is within 0.1 Å of space group P-3m1.", "The crystal's relaxation began in space group P-3m1 with 10 atoms in the primitive cell, and didn't keep that symmetry."]}, "run_times": {"this_property": ["Our DFT code, r²SCAN+U+rVV10 single point, 15 runs (spin-polarised): from 12 s (20 atoms, 24 k-points) to 39 s (40 atoms, 12 k-points) on 16 vCPUs (Intel Xeon), summing to 7.2 min.", "UppASD, classical Heisenberg Monte Carlo temperature scan with the model's ground state and spin waves (2 spins and 20 couplings per cell, supercells of some thousands of spins): 24 s on 16 vCPUs (AMD EPYC).", "Together these used 2.0 vCPU-hours."]}}